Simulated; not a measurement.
{"formula": "SrY2Ag", "space_group": "P4mm", "property": "relaxed structure and formation energy", "method": {"name": "r²SCAN", "program": "dft", "known_error": "On alloys and other crystals with few anions or none in our tests, it missed measured formation enthalpies by 0.05 eV per atom and volumes by 1.5% on average. Its competing phases and elements may have used any of our builds. Put on one zero, their energies agreed within 0.13 meV per atom in nine of ten, but about one magnetic run in fifty ended in another state."}, "notes": ["A learned potential took the relaxation's first steps, and DFT finished it. No distortion of lower symmetry was looked for, except any that an order of spins or orbitals brings, so the crystal may be unstable against one.", "The hull is built from a list of measured and predicted phases of these elements, in the same method. Most of those were relaxed by a learned potential and then loosely by DFT, which in a few left the potential's cell as it was.", "In our tests the cohesive energies of 22 transition metals missed by 0.4 eV per atom on average, and a compound carries its elements' errors in proportion.", "The states at the Fermi level are averaged over about 0.1 eV.", "A label such as Y1 counts that element's sites, in the structure's order.", "The formation energy is relative to fcc Sr (ferromagnetic in r²SCAN, unlike the real metal; the moments lower that metal by about 8 meV per Sr atom), hcp Y (ferromagnetic in r²SCAN, unlike the real metal; the moments lower that metal by about 40 meV per Y atom) and fcc Ag.", "Our list of phases has no other structure of this formula, so none was compared.", "r²SCAN can give a metal moments that are too large, or that the real one lacks, and can choose the wrong order."], "values": {"formation_energy_eV_per_atom": -0.081, "energy_above_hull_meV_per_atom": 85, "cohesive_energy_eV_per_atom": 3.31, "band_gap_eV": 0.0, "states_at_fermi_level_per_eV_per_atom": 0.49, "unenhanced_sommerfeld_coefficient_mJ_per_K2_per_mol_of_atoms": 1.16, "density_g_per_cm3": 4.76, "volume_Å3_per_atom": 32.55, "magnetic_order": "ferromagnetic", "kind_of_order_is_decided_in_this_method": true, "net_moment_μB_per_formula_unit": 1.73, "dimensions_of_bonding": 3, "is_polar": true, "nearest_neighbours_Å": {"Y–Ag": 3.06, "Sr–Ag": 3.45, "Y–Y": 3.56}, "neighbours": {"Sr": "4 Ag at 3.45 Å, 5 Y (1 at 3.74 and 4 at 4.14 Å) and 4 Sr at 3.74 Å", "Y1": "4 Ag at 3.06 Å, 8 Y (4 at 3.56 and 4 at 3.74 Å) and 1 Sr at 3.74 Å", "Y2": "8 Y (4 at 3.56 and 4 at 3.74 Å), 1 Ag at 3.90 Å and 4 Sr at 4.14 Å", "Ag": "5 Y (4 at 3.06 and 1 at 3.90 Å), 4 Sr at 3.45 Å and 4 Ag at 3.74 Å"}, "lowest_mixture_of_other_formulas": [{"formula": "Y2Ag", "space_group": "Pnma", "share_of_atoms": 0.75, "formation_energy_eV_per_atom": -0.221, "structure_is_by_analogy": true}, {"formula": "Sr", "share_of_atoms": 0.25}], "energy_above_that_mixture_meV_per_atom": 85}, "structure": {"cell": {"a": 3.744, "c": 9.287}, "sites": [["Sr", "1a", 0, 0, 0], ["Y", "1a", 0, 0, 0.4023], ["Y", "1b", 0.5, 0.5, 0.6579], ["Ag", "1b", 0.5, 0.5, 0.2375]], "relaxed_in": "r²SCAN", "before_relaxation": {"source": "a calculated one from the Alexandria database", "space_group": "P4mm", "cell": {"a": 3.715, "c": 9.357}, "sites": [["Sr", "1a", 0, 0, 0], ["Y", "1a", 0, 0, 0.4142], ["Y", "1b", 0.5, 0.5, 0.67], ["Ag", "1b", 0.5, 0.5, 0.237]]}}, "run_times": {"relaxation_and_ground_state": ["The learned potential PET-MAD, first guess at the structure, which DFT may not use (4 atoms): 9 s on 4 vCPUs (AMD EPYC).", "r²SCAN single point, 7 runs: from 9 s (4 atoms, 384 k-points, light settings) to 2.5 min (8 atoms, 256 k-points, spin-polarised, light settings) on 4 vCPUs (Intel Xeon), summing to 6.0 min.", "r²SCAN single point, 5 runs (spin-polarised): from 14 s (16 atoms, 96 k-points, light settings) to 44 s (8 atoms, 900 k-points) on 16 vCPUs (AMD EPYC), summing to 2.2 min.", "r²SCAN relaxation (4 atoms, 294 k-points, spin-polarised, 5 steps): 37 s on 4 vCPUs (Intel Xeon).", "r²SCAN relaxation, 2 runs (4 atoms, spin-polarised, 4 steps): 34 s (1,620 k-points) and 40 s (1,800 k-points) on 16 vCPUs (AMD EPYC).", "r²SCAN single point (8 atoms, 192 k-points, spin-polarised, light settings): 2.9 min on 4 vCPUs (Intel Xeon).", "r²SCAN single point (16 atoms, 96 k-points, spin-polarised, light settings): 1.7 min on 16 vCPUs (AMD EPYC).", "r²SCAN single point with band energies (4 atoms, 1,800 k-points, bands at 164 k-points, spin-polarised): 24 s on 16 vCPUs (AMD EPYC).", "Together these used 2.1 vCPU-hours."]}}